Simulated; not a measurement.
{"formula": "BaCo(PO4)F", "space_group": "P2_12_12_1", "property": "band gap and magnetic moments under pressure", "method": {"name": "r²SCAN+U (U = 2.3 eV on Co), from cells of slightly less and more volume with the shape and atoms relaxed, at 0 K", "program": "dft", "known_error": "In our tests of r²SCAN on nine mostly stiff crystals without moments, the gap's dE/d ln V was on average 1.0 eV from the measured one and its dE/dP 7 meV per GPa, though a soft crystal's error per GPa can be many times that, and those tests say nothing of a magnet's slopes."}, "notes": ["The remaining notes are on the crystal's structure and ground state.", "In our tests on oxides, the gap in r²SCAN with a U missed measured ones by 0.5 eV on average, and was about as often too wide as too narrow.", "r²SCAN+U can choose the wrong magnetic order, or give one to a crystal that really has none."], "caution": "Some of these results are doubtful; see the notes after them.", "values": {"gap_slope_with_pressure_meV_per_GPa": -5.7, "gap_slope_with_log_volume_eV": 0.44, "least_direct_gap_slope_with_log_volume_eV": 0.29, "log_moment_slope_with_log_volume": 0.03, "hydrostatic_bulk_modulus_GPa": 76.1}, "structure": {"cell": {"a": 4.823, "b": 9.058, "c": 9.692}, "sites": [["Ba", "4a", 0.0166, 0.2395, 0.3101], ["Co", "4a", 0.0232, 0.4497, 0.9129], ["P", "4a", 0.0361, 0.0768, 0.9049], ["O", "4a", 0.0448, 0.7368, 0.6288], ["O", "4a", 0.0498, 0.5362, 0.4456], ["O", "4a", 0.0991, 0.4743, 0.7016], ["O", "4a", 0.1448, 0.9413, 0.3947], ["F", "4a", 0.0192, 0.1716, 0.5754]], "relaxed_in": "r²SCAN+U (U = 2.3 eV on Co)", "starting_structure": "a measured one from the Crystallography Open Database"}, "ground_state": {"method": "r²SCAN+U", "program": "dft", "energy_above_hull_meV_per_atom": 0, "band_gap_eV": 3.66, "magnetic_order": "antiferromagnetic"}, "notes_on_the_results": {"notes": ["With 2% less and more volume (steps of 0.02 in ln V), and the shape and atoms relaxed, in the same magnetic order, the pressure changes by +1.60 and −1.44 GPa, which is a bulk modulus of 76.1 GPa. Each 1% of volume changes a by 0.47%, b by 0.21% and c by 0.32%.", "The r²SCAN+U gap changes by −8 meV when squeezed and by +10 meV when stretched, so dE/d ln V is 0.44 eV and dE/dP is −5.7 meV per GPa.", "The least direct gap changes by −5 meV when squeezed and by +7 meV when stretched, so its dE/d ln V is 0.29 eV and its dE/dP is −3.8 meV per GPa.", "The integral of the spin density's size, which is 0.37 μB per atom, changes by −0.05% when squeezed and by +0.05% when stretched, so d ln m/d ln V is 0.03.", "A slope of under 1 eV in the volume is within the method's error, so even its sign is unsure."]}, "run_times": {"this_property": ["r²SCAN+U relaxation in a fixed cell, 7 runs (64 atoms, 48 k-points, spin-polarised): from 7.1 min (3 steps) to 14 min (6 steps) on 16 vCPUs (AMD EPYC), summing to 71 min.", "r²SCAN+U single point with band energies, 3 runs (64 atoms, 48 k-points, bands at 24 k-points, spin-polarised): 2.9 to 3.5 min each on 16 vCPUs (AMD EPYC), summing to 9.6 min.", "Together these used 21 vCPU-hours."]}}